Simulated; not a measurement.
{"formula": "AgZn2GaTe4", "space_group": "I-42m", "property": "Seebeck coefficient against doping and temperature", "of": {"carriers": "electrons"}, "method": {"name": "Boltzmann equation at a constant relaxation time, on r²SCAN's bands with spin–orbit coupling and without rVV10", "program": "The DFT code and BoltzTraP2 26.3.1", "known_error": "In our only tests with gaps over 1 eV in r²SCAN, on three oxides and TiCoSb, whose gaps reach 2.2 eV, it fell short of all 14 measured coefficients, typically by a third."}, "notes": ["BoltzTraP2 interpolated the bands from 118 k-points that symmetry leaves distinct, and misses further points near the edges by about 1 meV.", "Each mass is that of one parabolic band with as many electrons and the same conductivity or Seebeck coefficient.", "The values without an axis are for grains of all orientations side by side.", "While one sign of carrier conducts, the coefficient depends on how the relaxation time changes with energy, and not on its length. The second set of values has scattering in proportion to the density of states, which in doped crystals missed measurements by more, nearly always falling short, and sometimes had the wrong sign.", "Doping only moves the Fermi level in the static crystal's bands, which is crude at 10²¹ per cm³. Phonon drag and polarons are left out, and whether the crystal can be so doped or so heated isn't calculated.", "The remaining notes are on the crystal's structure and ground state.", "r²SCAN+rVV10 puts Cu's and Ag's filled d levels too high, so such a compound's gap is typically 0.6 to 1.1 eV too narrow, and can close.", "With spin–orbit coupling a gap in r²SCAN+rVV10 is usually too narrow, so it needn't be nearer the real one than the gap without."], "caution": "Some of these results are doubtful; see the notes after them.", "values": {"net_doping_per_cm3": [1e+18, 1e+19, 1e+20, 1e+21], "seebeck_coefficient_microvolt_per_K": {"300 K": [-205, -69, -53, null], "600 K": [-300, -136, -102, null], "900 K": [-391, -220, -151, null]}, "seebeck_coefficient_with_scattering_by_density_of_states_microvolt_per_K": {"300 K": [-153, -31, 65, null], "600 K": [-234, -69, 49, null], "900 K": [-297, -117, 16, null]}, "seebeck_coefficient_by_axis_microvolt_per_K": {"a": {"300 K": [-206, -69, -55, null], "600 K": [-301, -137, -106, null], "900 K": [-394, -224, -157, null]}, "c": {"300 K": [-205, -68, -48, null], "600 K": [-299, -134, -94, null], "900 K": [-386, -214, -139, null]}}, "conductivity_over_relaxation_time_1e18_per_ohm_m_s": {"300 K": [0.25, 2.1, 11, null], "600 K": [0.22, 1.9, 10, null], "900 K": [0.17, 1.5, 8.6, null]}, "conductivity_over_relaxation_time_by_axis_1e18_per_ohm_m_s": {"a": {"300 K": [0.25, 2.1, 11, null], "600 K": [0.22, 1.9, 10, null], "900 K": [0.17, 1.5, 8.8, null]}, "c": {"300 K": [0.26, 2.1, 11, null], "600 K": [0.22, 1.9, 9.7, null], "900 K": [0.17, 1.5, 8.2, null]}}, "undoped_seebeck_coefficient_microvolt_per_K": {"600 K": -556, "900 K": -343}, "undoped_seebeck_coefficient_with_scattering_by_density_of_states_microvolt_per_K": {"600 K": -880, "900 K": -586}, "undoped_seebeck_coefficient_by_axis_microvolt_per_K": {"a": {"600 K": -557, "900 K": -347}, "c": {"600 K": -554, "900 K": -336}}, "undoped_conductivity_over_relaxation_time_1e18_per_ohm_m_s": {"600 K": 0.0001, "900 K": 0.0058}, "undoped_conductivity_over_relaxation_time_by_axis_1e18_per_ohm_m_s": {"a": {"600 K": 0.0001, "900 K": 0.0058}, "c": {"600 K": 0.00011, "900 K": 0.0058}}, "undoped_carriers_of_each_sign_per_cm3": {"600 K": 380000000000000.0, "900 K": 2.6e+16}, "fermi_level_above_the_conduction_band_bottom_eV": {"300 K": [0.01, 0.15, 0.42, null], "600 K": [-0.04, 0.12, 0.37, null], "900 K": [-0.14, 0.06, 0.31, null]}, "conductivity_mass_in_electron_masses": {"300 K": [0.11, 0.13, 0.26, null], "600 K": [0.13, 0.15, 0.28, null], "900 K": [0.17, 0.19, 0.33, null]}, "seebeck_mass_in_electron_masses": {"300 K": [0.1, 0.11, 0.38, null], "600 K": [0.11, 0.12, 0.4, null], "900 K": [0.15, 0.18, 0.44, null]}, "highest_power_factor_over_relaxation_time_1e10_W_per_m_K2_s": {"300 K": 6.0, "600 K": 23, "900 K": 39}, "doping_at_that_power_factor_per_cm3": {"300 K": 2e+20, "600 K": 3e+20, "900 K": 5e+20}, "seebeck_coefficient_at_that_power_factor_microvolt_per_K": {"300 K": -55, "600 K": -101, "900 K": -121}, "with_a_coefficient_of_at_least_100_microvolt_per_K": {"highest_power_factor_over_relaxation_time_1e10_W_per_m_K2_s": {"300 K": 1.2}, "doping_at_that_power_factor_per_cm3": {"300 K": 3e+18}, "seebeck_coefficient_at_that_power_factor_microvolt_per_K": {"300 K": -133}}, "gap_of_these_bands_eV": 1.05}, "structure": {"cell": {"a": 6.201, "c": 12.104}, "sites": [["Ag", "2a", 0, 0, 0], ["Zn", "4d", 0, 0.5, 0.25], ["Ga", "2b", 0, 0, 0.5], ["Te", "8i", 0.2411, 0.2411, 0.3717]], "relaxed_in": "r²SCAN+rVV10", "starting_structure": "a guess, made by putting other elements into a structure that a learned potential had relaxed, and scaling its cell"}, "ground_state": {"method": "r²SCAN+rVV10", "program": "dft", "energy_above_hull_meV_per_atom": 5, "magnetic_order": "none"}, "notes_on_the_results": {"notes": ["The bands have a gap of 1.05 eV, against a gap of 1.28 eV without spin–orbit coupling.", "Within 0.3 eV of their bottom, the conduction bands have minima at Γ (one valley).", "The undoped values hang on the gap, and the coefficient above all on the assumption that electrons and holes have the same relaxation time. At 600 and 900 K they hold only for a perfect crystal, since a real one's defects can outnumber so few carriers. At 600 K the coefficient can be tens of μV/K off, since the sums count no state over 18 kT from the Fermi level. At 300 K the gap is too wide for the sums to give them.", "A null Seebeck coefficient at one doping is where the Fermi level would lie over 0.5 eV beyond the gap, which wasn't calculated.", "The highest power factor is sought among the dopings of 10¹⁷ to 10²¹ per cm³ that give the coefficient the carriers' own sign, and leave the Fermi level within 0.5 eV of the gap. At 300, 600 and 900 K it is still rising at one of those limits. At 300 K its coefficient is under 100 μV/K in size, so the carriers' own conduction of heat would leave a poor thermoelectric."]}, "run_times": {"this_property": ["r²SCAN single point, 2 runs (8 atoms): 11 s (36 k-points) and 13 s (200 k-points) on 4 vCPUs (AMD EPYC).", "r²SCAN single point with band energies, 2 runs (8 atoms, 36 k-points): 8 s (bands at 3 k-points) and 14 s (bands at 49 k-points) on 4 vCPUs (AMD EPYC).", "r²SCAN+SOC single point with band energies, 4 runs (8 atoms, 36 k-points): from 14 s (bands at 27 k-points) to 36 s (bands at 70 k-points) on 16 vCPUs (AMD EPYC), summing to 83 s.", "BoltzTraP2, band interpolation and Boltzmann transport (8 atoms, 10 bands, 118 irreducible k-points): 10 s on 4 vCPUs (AMD EPYC).", "BoltzTraP2, band interpolation and search for valleys (8 atoms, 10 bands, 118 irreducible k-points): 10 s on 4 vCPUs (AMD EPYC).", "Together these used 27 vCPU-minutes."]}}